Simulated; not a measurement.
{"formula": "SiC", "space_group": "P6_3mc", "property": "a dopant's or impurity's charge states, levels and formation energy", "of": {"defect": "Cd on C's site", "site": ["C", "2b", "1/3", "2/3", 0.4381]}, "series": ["Guests on C's site in SiC (P6_3mc)", "Cd on C's site in different crystals"], "results": {"r²SCAN": {"method": {"name": "r²SCAN supercell at one k-point, searched from several starting structures in PBEsol, corrected for its size, and set against HSE06's band edges, with the energies of the states that are stable or nearly so from a larger supercell of 184 atoms", "program": "VASP 6.6.1 for the supercells and the alignment of the band edges, and our DFT code for the host's permittivities, gap in HSE06 and competing phases, with our own scripts for the search, the relaxations and the size correction", "known_error": "As it's run here, against 16 measured levels of s and p elements on a site (12 in Si or Ge), this method was 0.09 eV off on average, or 7% of the gap (34% at worst), where guessing mid-gap is 31% off. That passed our mark. It gave no value for 2 more. The tests of the method as it's run here weren't blind: the calculation, and our rules for which values count, were refined after results on those cases had been seen, though nothing was fitted to them. Formation energies were checked only for 8 interstitial 3d metals in Si, and were 0.43 eV (16%) from measured ones on average, and mostly too low.", "formation_energies": "They are VASP's, all lowered by 0.07 eV, which is our DFT code's difference from it on single points at a charge of +1, each with its own elements. That is because VASP's PAW files here are lighter."}, "values": {"host_band_gap_in_HSE06_eV": 3.14, "stable_charges": [4, 3, 2, 1, 0, -1], "further_charges_may_be_stable": true, "transition_levels": [{"charges": "+4/+3", "above_valence_band_eV": 0.54, "below_conduction_band_eV": 2.6}, {"charges": "+3/+2", "above_valence_band_eV": 1.09, "below_conduction_band_eV": 2.04}, {"charges": "+2/+1", "above_valence_band_eV": 1.55, "below_conduction_band_eV": 1.59}, {"charges": "+1/0", "above_valence_band_eV": 1.97, "below_conduction_band_eV": 1.17}, {"charges": "0/-1", "above_valence_band_eV": 2.75, "below_conduction_band_eV": 0.39}], "formation_energy_with_fermi_level_at_valence_band_top_eV": {"+4": 4.31, "+3": 4.85, "+2": 5.94, "+1": 7.49, "0": 9.46, "-1": 12.21, "-2": 15.38}, "formation_energy_with_fermi_level_in_mid_gap_eV": 9.06, "growth_for_these_energies": {"favours_the_defect": "most", "chemical_potentials_from_elements_at_0_K_eV": {"Cd": 0.0, "C": -0.59}, "in_equilibrium_with": ["elemental Cd", "elemental Si"]}, "unpaired_electrons": {"+4": 0, "+3": 1, "+2": null, "+1": null, "0": null, "-1": 1}, "capture_of_a_carrier": {"charge_before": 2, "captures": "electron", "zero_phonon_line_eV": 1.59, "relaxation_energy_eV": 0.22, "mean_phonon_energy_meV": 78, "huang_rhys_factor": 2.7, "classical_barrier_to_nonradiative_capture_eV": 2.19, "emission_peak_if_radiative_eV": 1.37, "emission_width_at_300_K_eV": 0.32}}, "bader_charges": {"method": "Bader's partition of r²SCAN's density in our DFT code, on VASP's structures and spins, in units of e. They are usually much smaller than formal charges.", "by_the_cell's_charge": {"+4": {"guest": 0.0, "atom_that_it_replaces": -2.89, "nearest_neighbours": [{"element": "Si", "count": 4, "mean_charge": 2.67, "in_the_perfect_crystal": 2.89}]}, "+3": {"guest": -0.22, "atom_that_it_replaces": -2.89, "nearest_neighbours": [{"element": "Si", "count": 4, "mean_charge": 2.6, "in_the_perfect_crystal": 2.89}]}, "+2": {"guest": -0.46, "atom_that_it_replaces": -2.89, "nearest_neighbours": [{"element": "Si", "count": 4, "mean_charge": 2.53, "in_the_perfect_crystal": 2.89}]}, "+1": {"guest": -0.68, "atom_that_it_replaces": -2.89, "nearest_neighbours": [{"element": "Si", "count": 4, "mean_charge": 2.47, "in_the_perfect_crystal": 2.89}]}, "0": {"guest": -0.83, "atom_that_it_replaces": -2.89, "nearest_neighbours": [{"element": "Si", "count": 4, "mean_charge": 2.38, "in_the_perfect_crystal": 2.89}]}, "−1": {"guest": -0.97, "atom_that_it_replaces": -2.89, "nearest_neighbours": [{"element": "Si", "count": 4, "mean_charge": 2.3, "in_the_perfect_crystal": 2.89}]}}}, "second_code": {"method": "Our DFT code repeated the stable states in r²SCAN as single points on VASP's structures and spins, with its own PAW files and its own energies of the elements. It then searched each for a lower electronic state, with the spin free and the atoms held. The structures, the band edges, any change in a larger supercell and any hydrogen-like estimate are taken from the first calculation, so those aren't checked.", "levels_above_valence_band": {"(+4/+3)": {"VASP_eV": 0.54, "dft_eV": 0.57, "difference_as_percent_of_the_gap": 0.9}, "(+3/+2)": {"VASP_eV": 1.09, "dft_eV": 1.11, "difference_as_percent_of_the_gap": 0.7}, "(+2/+1)": {"VASP_eV": 1.55, "dft_eV": 1.56, "difference_as_percent_of_the_gap": 0.3}, "(+1/0)": {"VASP_eV": 1.97, "dft_eV": 1.98, "difference_as_percent_of_the_gap": 0.2}, "(0/−1)": {"VASP_eV": 2.75, "dft_eV": 2.74, "difference_as_percent_of_the_gap": -0.2}}, "formation_energy_from_the_elements_in_mid_gap": {"VASP_eV": 9.72, "dft_eV": 9.65, "difference_as_percent": -0.7}, "search_by_charge": {"+4": "It found no state more than 0.05 eV lower.", "+3": "It found no state more than 0.05 eV lower.", "+2": "It found no state more than 0.05 eV lower.", "+1": "It found no state more than 0.05 eV lower.", "0": "It found no state more than 0.05 eV lower.", "−1": "It found no state more than 0.05 eV lower."}}, "g0w0": {"method": "Our DFT code ran G₀W₀ from r²SCAN, without spin–orbit coupling, on the host's own cell, with a k-mesh of 6×6×2, and on the defect's closed shells, with the supercell's 96 sites and one k-point. A closed shell's quasiparticle gives the level with the atoms held, and our own code corrects that for the cell's size, taking its charge as a point. VASP's energy of the relaxation that follows is added where an electron leaves, and subtracted where one arrives. A level that takes several electrons at once is the mean of its steps. These levels weren't converged in the cell's size or checked against measurements, and a d or f level can depend strongly on the functional from which G₀W₀ starts.", "host's_gap_eV": 3.47, "levels": {"(+4/+3)": {"r²SCAN's_level_as_percent_of_HSE06's_gap": 17, "G₀W₀'s_level_above_its_valence_band_eV": 0.5, "as_percent_of_its_gap": 14, "steps": [{"from_charge": 4, "to_charge": 3, "G₀W₀'s_level_with_the_atoms_held_eV": 0.68, "r²SCAN's_relaxation_energy_eV": 0.24, "change_in_a_larger_supercell_eV": 0.06}]}}}}, "HSE06": {"method": {"name": "HSE06 supercell at one k-point, with the atoms relaxed from where r²SCAN left them after a search in PBEsol, and corrected for its size, with r²SCAN's changes of energy in a larger supercell of 184 atoms", "program": "Our DFT code, after the semilocal runs in VASP 6.6.1, with our own scripts for the search, the relaxations and the size correction", "known_error": "As it's run here, against 18 measured levels of s and p elements on a site (13 in Si or Ge), this method was 0.08 eV off on average, or 9% of the gap (36% at worst), and mostly too high, where guessing mid-gap is 32% off. That passed our mark. The tests of the method as it's run here weren't blind: the calculation, and our rules for which values count, were refined after results on those cases had been seen, though nothing was fitted to them."}, "values": {"host_band_gap_eV": 3.14, "stable_charges": [4, 3, 2, 1, 0, -1, -2], "further_charges_may_be_stable": true, "transition_levels": [{"charges": "+4/+3", "above_valence_band_eV": 0.48, "below_conduction_band_eV": 2.66}, {"charges": "+3/+2", "above_valence_band_eV": 1.01, "below_conduction_band_eV": 2.13}, {"charges": "+2/+1", "above_valence_band_eV": 1.42, "below_conduction_band_eV": 1.72}, {"charges": "+1/0", "above_valence_band_eV": 1.85, "below_conduction_band_eV": 1.29}, {"charges": "0/-1", "above_valence_band_eV": 2.6, "below_conduction_band_eV": 0.54}, {"charges": "-1/-2", "above_valence_band_eV": 3.02, "below_conduction_band_eV": 0.12}], "capture_of_a_carrier": {"charge_before": 2, "captures": "electron", "zero_phonon_line_eV": 1.72, "relaxation_energy_eV": 0.25, "mean_phonon_energy_meV": 76, "huang_rhys_factor": 3.3, "classical_barrier_to_nonradiative_capture_eV": 2.16, "emission_peak_if_radiative_eV": 1.47, "emission_width_at_300_K_eV": 0.34}}}, "DD-RSH-CAM": {"method": {"name": "DD-RSH-CAM supercell at one k-point, with the atoms relaxed from where r²SCAN left them after a search in PBEsol, and corrected for its size, with r²SCAN's changes of energy in a larger supercell of 184 atoms", "program": "Our DFT code, after the semilocal runs in VASP 6.6.1, with our own scripts for the search, the relaxations and the size correction", "known_error": "As it's run here, against 16 measured levels of s and p elements on a site (13 in Si or Ge), this method was 0.10 eV off on average, or 10% of the gap (42% at worst), and mostly too high, where guessing mid-gap is 31% off. That passed our mark. It gave no value for 2 more. The tests of the method as it's run here weren't blind: the calculation, and our rules for which values count, were refined after results on those cases had been seen, though nothing was fitted to them."}, "values": {"host_band_gap_eV": 3.34, "stable_charges": [4, 3, 2, 1, 0, -1, -2], "further_charges_may_be_stable": true, "transition_levels": [{"charges": "+4/+3", "above_valence_band_eV": 0.65, "below_conduction_band_eV": 2.69}, {"charges": "+3/+2", "above_valence_band_eV": 1.19, "below_conduction_band_eV": 2.14}, {"charges": "+2/+1", "above_valence_band_eV": 1.59, "below_conduction_band_eV": 1.75}, {"charges": "+1/0", "above_valence_band_eV": 2.02, "below_conduction_band_eV": 1.32}, {"charges": "0/-1", "above_valence_band_eV": 2.76, "below_conduction_band_eV": 0.58}, {"charges": "-1/-2", "above_valence_band_eV": 3.17, "below_conduction_band_eV": 0.17}], "capture_of_a_carrier": {"charge_before": 2, "captures": "electron", "zero_phonon_line_eV": 1.75, "relaxation_energy_eV": 0.23, "mean_phonon_energy_meV": 76, "huang_rhys_factor": 3.1, "classical_barrier_to_nonradiative_capture_eV": 2.44, "emission_peak_if_radiative_eV": 1.51, "emission_width_at_300_K_eV": 0.33}}}}, "agreement": "The functionals r²SCAN, HSE06 and DD-RSH-CAM agree that this defect can turn positive (a donor level) or negative (an acceptor level), but not on its charges: in r²SCAN it is stable at a charge of +4, +3, +2, +1, 0 and −1; in HSE06 and DD-RSH-CAM at +4, +3, +2, +1, 0, −1 and −2. A level counts here however deep it is, and needn't dope the crystal. Further charges may be stable in each. Of the levels that can be compared, (0/−1) differs most: r²SCAN, HSE06 and DD-RSH-CAM put it 88%, 83% and 83% of the way up their gaps, and differ by 5% of the gap. These results aren't independent: the hybrids start from r²SCAN's structures and spins, or from each other's, and try no other charge, and r²SCAN takes HSE06's band edges.", "formation_energy_from_the_elements_in_mid_gap": {"about": "The guest comes from its element at 0 K, and any atom that it replaces returns to its own, so no compound limits their chemical potentials. The Fermi level is in the middle of HSE06's gap, and each method has its own lowest charge there. The elements have r²SCAN's structures and magnetic orders in each method, but for weak moments and moves worth under 0.05 eV, and any change that r²SCAN found in a larger supercell is added in each. Unless it's noted otherwise, the r²SCAN and rev-vdW-DF2 values are VASP's, shifted by our DFT code's difference from it on single points in r²SCAN. The HSE06 value comes from the same code and supercells as its levels, with no dispersion forces. The rev-vdW-DF2 value comes from single points in VASP on r²SCAN's structures and spins, at each charge within 0.5 eV of the lowest in r²SCAN. HSE06's and rev-vdW-DF2's formation energies haven't been checked against measurements.", "r²SCAN": {"program": "VASP, shifted towards our DFT code", "charge": 1, "energy_eV": 9.65}, "HSE06": {"program": "our DFT code", "charge": 1, "energy_eV": 9.85, "by_charge_with_fermi_level_at_valence_band_top_eV": {"+4": 5.37, "+3": 5.85, "+2": 6.86, "+1": 8.28, "0": 10.13, "−1": 12.73, "−2": 15.74}}, "rev-vdW-DF2": {"program": "VASP, shifted towards our DFT code", "charge": 1, "energy_eV": 9.25}, "agreement": {"on_the_sign": "they agree", "spread_eV": 0.6, "spread_as_percent_of_the_mean_size": 6}}, "explaining_quantities": {"about": "These are for the first supercell, and the charges that came out stable, except those whose energy is only an estimate. Each functional relaxes from the last one's structure, and stops once it's predicted to gain under 8 meV more (16 in r²SCAN, after its first step), so distances may be a few hundredths of an Å off its own minimum, or still the last one's. One k-point can split bonds that should be equal, by as much as 6% for a soft centre in a narrow gap, and so a splitting of that size doesn't show a real distortion. A guest's move off its site may be false too. Orbitals are Kohn–Sham ones at the supercell's one k-point, which misses the band edges, and count from that functional's own valence-band top with no correction for the cell's charge, so they aren't transition levels. The nearest atoms needn't all be bonded.", "host_band_edges_on_r²SCAN's_structure_with_the_mean_potentials_aligned": {"r²SCAN": {"valence_band_top_eV": 0.0, "conduction_band_bottom_eV": 2.61}, "HSE06": {"valence_band_top_eV": -0.48, "conduction_band_bottom_eV": 2.66}}, "host_static_permittivity_in_r²SCAN_principal_values": [9.8, 9.8, 10.4], "r²SCAN": {"moments_and_shares": "within VASP's atomic spheres", "nearest_atoms_of_the_replaced_atom_Å": {"Si": [1.88, 1.88, 1.88, 1.89]}, "by_charge": {"+4": {"nearest_atoms_Å": {"Si": [2.38, 2.4, 2.41, 2.41]}, "guest_off_its_site_Å": 0.12, "largest_move_of_a_host_atom_Å": 0.61, "the_cell's_moment_μB": 0, "highest_filled_orbital": {"eV": -0.38, "percent_on_the_guest": 1}, "lowest_empty_orbital": {"eV": 1.23, "percent_on_the_guest": 21}}, "+3": {"nearest_atoms_Å": {"Si": [2.32, 2.36, 2.39, 2.4]}, "guest_off_its_site_Å": 0.14, "largest_move_of_a_host_atom_Å": 0.53, "the_cell's_moment_μB": 1, "moment_on_the_guest_μB": 0.13, "highest_filled_orbital": {"eV": 0.9, "percent_on_the_guest": 24}, "lowest_empty_orbital": {"eV": 1.46, "percent_on_the_guest": 25}}, "+2": {"is_settled": false, "nearest_atoms_Å": {"Si": [2.31, 2.31, 2.33, 2.36]}, "guest_off_its_site_Å": 0.1, "largest_move_of_a_host_atom_Å": 0.47, "the_cell's_moment_μB": 2, "moment_on_the_guest_μB": 0.27, "highest_filled_orbital": {"eV": 1.07, "percent_on_the_guest": 26}, "lowest_empty_orbital": {"eV": 1.62, "percent_on_the_guest": 24}}, "+1": {"is_settled": false, "nearest_atoms_Å": {"Si": [2.25, 2.3, 2.31, 2.33]}, "guest_off_its_site_Å": 0.09, "largest_move_of_a_host_atom_Å": 0.44, "the_cell's_moment_μB": 1, "moment_on_the_guest_μB": 0.14, "highest_filled_orbital": {"eV": 1.34, "percent_on_the_guest": 26}, "lowest_empty_orbital": {"eV": 1.89, "percent_on_the_guest": 27}}, "0": {"is_settled": false, "nearest_atoms_Å": {"Si": [2.24, 2.28, 2.28, 2.28]}, "guest_off_its_site_Å": 0.07, "largest_move_of_a_host_atom_Å": 0.42, "the_cell's_moment_μB": 2, "moment_on_the_guest_μB": 0.31, "highest_filled_orbital": {"eV": 1.59, "percent_on_the_guest": 26}, "lowest_empty_orbital": {"eV": 2.16, "percent_on_the_guest": 27}}, "-1": {"nearest_atoms_Å": {"Si": [2.24, 2.24, 2.25, 2.25]}, "guest_off_its_site_Å": 0.05, "largest_move_of_a_host_atom_Å": 0.39, "the_cell's_moment_μB": 1, "moment_on_the_guest_μB": 0.16, "highest_filled_orbital": {"eV": 1.89, "percent_on_the_guest": 28}, "lowest_empty_orbital": {"eV": 2.46, "percent_on_the_guest": 28}}}}, "HSE06": {"moments_and_shares": "Hirshfeld's and Voronoi's, in our DFT code", "nearest_atoms_of_the_replaced_atom_Å": {"Si": [1.88, 1.88, 1.88, 1.89]}, "by_charge": {"+4": {"nearest_atoms_Å": {"Si": [2.4, 2.43, 2.43, 2.43]}, "guest_off_its_site_Å": 0.13, "largest_move_of_a_host_atom_Å": 0.64, "the_cell's_moment_μB": 0, "highest_filled_orbital": {"eV": -0.39, "percent_on_the_guest": 0}, "lowest_empty_orbital": {"eV": 1.83, "percent_on_the_guest": 13}}, "+3": {"nearest_atoms_Å": {"Si": [2.33, 2.38, 2.41, 2.43]}, "guest_off_its_site_Å": 0.15, "largest_move_of_a_host_atom_Å": 0.56, "the_cell's_moment_μB": 1, "moment_on_the_guest_μB": 0.19, "highest_filled_orbital": {"eV": 1.11, "percent_on_the_guest": 16}, "lowest_empty_orbital": {"eV": 2.02, "percent_on_the_guest": 14}}, "+2": {"nearest_atoms_Å": {"Si": [2.32, 2.33, 2.35, 2.39]}, "guest_off_its_site_Å": 0.11, "largest_move_of_a_host_atom_Å": 0.5, "the_cell's_moment_μB": 2, "moment_on_the_guest_μB": 0.41, "highest_filled_orbital": {"eV": 1.26, "percent_on_the_guest": 18}, "lowest_empty_orbital": {"eV": 2.16, "percent_on_the_guest": 14}}, "+1": {"nearest_atoms_Å": {"Si": [2.26, 2.32, 2.32, 2.34]}, "guest_off_its_site_Å": 0.11, "largest_move_of_a_host_atom_Å": 0.47, "the_cell's_moment_μB": 1, "moment_on_the_guest_μB": 0.21, "highest_filled_orbital": {"eV": 1.49, "percent_on_the_guest": 17}, "lowest_empty_orbital": {"eV": 2.49, "percent_on_the_guest": 16}}, "0": {"nearest_atoms_Å": {"Si": [2.26, 2.29, 2.29, 2.3]}, "guest_off_its_site_Å": 0.08, "largest_move_of_a_host_atom_Å": 0.44, "the_cell's_moment_μB": 2, "moment_on_the_guest_μB": 0.44, "highest_filled_orbital": {"eV": 1.74, "percent_on_the_guest": 17}, "lowest_empty_orbital": {"eV": 2.72, "percent_on_the_guest": 16}}, "-1": {"nearest_atoms_Å": {"Si": [2.25, 2.26, 2.26, 2.27]}, "guest_off_its_site_Å": 0.06, "largest_move_of_a_host_atom_Å": 0.39, "the_cell's_moment_μB": 1, "moment_on_the_guest_μB": 0.23, "highest_filled_orbital": {"eV": 2.03, "percent_on_the_guest": 18}, "lowest_empty_orbital": {"eV": 3.02, "percent_on_the_guest": 18}}, "-2": {"nearest_atoms_Å": {"Si": [2.23, 2.23, 2.24, 2.25]}, "guest_off_its_site_Å": 0.01, "largest_move_of_a_host_atom_Å": 0.36, "the_cell's_moment_μB": 0, "highest_filled_orbital": {"eV": 2.28, "percent_on_the_guest": 19}, "lowest_empty_orbital": {"eV": 3.61, "percent_on_the_guest": 2}}}}, "DD-RSH-CAM": {"moments_and_shares": "Hirshfeld's and Voronoi's, in our DFT code", "nearest_atoms_of_the_replaced_atom_Å": {"Si": [1.88, 1.88, 1.88, 1.89]}, "by_charge": {"+4": {"nearest_atoms_Å": {"Si": [2.4, 2.43, 2.43, 2.43]}, "guest_off_its_site_Å": 0.14, "largest_move_of_a_host_atom_Å": 0.64, "the_cell's_moment_μB": 0, "highest_filled_orbital": {"eV": -0.39, "percent_on_the_guest": 0}, "lowest_empty_orbital": {"eV": 2.12, "percent_on_the_guest": 12}}, "+3": {"nearest_atoms_Å": {"Si": [2.34, 2.39, 2.42, 2.43]}, "guest_off_its_site_Å": 0.15, "largest_move_of_a_host_atom_Å": 0.57, "the_cell's_moment_μB": 1, "moment_on_the_guest_μB": 0.18, "highest_filled_orbital": {"eV": 1.17, "percent_on_the_guest": 15}, "lowest_empty_orbital": {"eV": 2.31, "percent_on_the_guest": 13}}, "+2": {"nearest_atoms_Å": {"Si": [2.33, 2.33, 2.36, 2.39]}, "guest_off_its_site_Å": 0.12, "largest_move_of_a_host_atom_Å": 0.51, "the_cell's_moment_μB": 2, "moment_on_the_guest_μB": 0.39, "highest_filled_orbital": {"eV": 1.33, "percent_on_the_guest": 18}, "lowest_empty_orbital": {"eV": 2.45, "percent_on_the_guest": 14}}, "+1": {"nearest_atoms_Å": {"Si": [2.27, 2.33, 2.33, 2.36]}, "guest_off_its_site_Å": 0.11, "largest_move_of_a_host_atom_Å": 0.48, "the_cell's_moment_μB": 1, "moment_on_the_guest_μB": 0.21, "highest_filled_orbital": {"eV": 1.54, "percent_on_the_guest": 16}, "lowest_empty_orbital": {"eV": 2.78, "percent_on_the_guest": 16}}, "0": {"nearest_atoms_Å": {"Si": [2.27, 2.3, 2.3, 2.31]}, "guest_off_its_site_Å": 0.08, "largest_move_of_a_host_atom_Å": 0.45, "the_cell's_moment_μB": 2, "moment_on_the_guest_μB": 0.43, "highest_filled_orbital": {"eV": 1.78, "percent_on_the_guest": 16}, "lowest_empty_orbital": {"eV": 3.0, "percent_on_the_guest": 15}}, "-1": {"nearest_atoms_Å": {"Si": [2.26, 2.27, 2.28, 2.28]}, "guest_off_its_site_Å": 0.06, "largest_move_of_a_host_atom_Å": 0.41, "the_cell's_moment_μB": 1, "moment_on_the_guest_μB": 0.23, "highest_filled_orbital": {"eV": 2.07, "percent_on_the_guest": 18}, "lowest_empty_orbital": {"eV": 3.3, "percent_on_the_guest": 17}}, "-2": {"nearest_atoms_Å": {"Si": [2.24, 2.24, 2.25, 2.27]}, "guest_off_its_site_Å": 0.02, "largest_move_of_a_host_atom_Å": 0.37, "the_cell's_moment_μB": 0, "highest_filled_orbital": {"eV": 2.32, "percent_on_the_guest": 19}, "lowest_empty_orbital": {"eV": 3.81, "percent_on_the_guest": 2}}}}}, "structure": {"host": {"relaxed_in": "r²SCAN", "relaxed_by": "our DFT code", "cell": {"a": 3.078, "c": 10.077}, "sites": [["Si", "2a", 0, 0, 0], ["Si", "2b", "1/3", "2/3", 0.2501], ["C", "2a", 0, 0, 0.1874], ["C", "2b", "1/3", "2/3", 0.4381]], "starting_structure": "a calculated one from the Alexandria database"}, "defect_in_r²SCAN": {"supercell_vectors_Å": [[0.0, 0.0, 10.077], [9.233, 5.331, 0.0], [0.0, 10.662, 0.0]], "the_16_nearest_atoms_from_the_guest_by_charge_Å": {"+4": [["Si", -0.01, 0.0, -2.38], ["Si", -0.01, -2.22, 0.92], ["Si", -1.93, 1.11, 0.92], ["Si", 1.92, 1.12, 0.92], ["C", 1.56, 0.91, -2.44], ["C", -0.01, -1.81, -2.44], ["C", -1.58, 0.91, -2.44], ["C", 3.1, 0.0, 0.11], ["C", 1.55, -2.69, 0.11], ["C", 1.54, 2.7, 0.11], ["C", -1.56, -2.69, 0.11], ["C", -1.56, 2.7, 0.11], ["C", -3.12, 0.0, 0.11], ["C", -0.01, -1.79, 2.68], ["C", 1.55, 0.9, 2.68], ["C", -1.56, 0.9, 2.68]], "+3": [["Si", 0.02, 0.1, -2.31], ["Si", 0.01, -2.16, 0.95], ["Si", -1.87, 1.16, 0.92], ["Si", 1.9, 1.17, 0.91], ["C", 0.01, -1.75, -2.48], ["C", -1.55, -2.62, 0.11], ["C", 1.56, -2.61, 0.11], ["C", -3.09, 0.07, 0.11], ["C", -1.58, 0.99, -2.49], ["C", 3.11, 0.07, 0.1], ["C", 1.61, 1.0, -2.5], ["C", -1.54, 2.76, 0.1], ["C", 1.56, 2.77, 0.1], ["C", 0.01, -1.74, 2.71], ["C", 1.57, 0.97, 2.68], ["C", -1.55, 0.97, 2.69]], "+2, not settled": [["Si", -0.09, 0.01, -2.31], ["Si", 1.83, 1.13, 0.86], ["Si", -0.14, -2.16, 0.86], ["Si", -1.95, 1.04, 0.84], ["C", 1.45, -2.66, 0.06], ["C", 3.06, 0.01, 0.05], ["C", 1.51, 0.93, -2.54], ["C", -0.09, -1.82, -2.54], ["C", -1.63, 2.67, 0.06], ["C", 1.5, 2.76, 0.05], ["C", -1.67, 0.92, -2.54], ["C", 1.5, 0.92, 2.66], ["C", -1.68, -2.73, 0.05], ["C", -0.09, -1.81, 2.65], ["C", -3.22, 0.0, 0.05], ["C", -1.64, 0.91, 2.63]], "+1, not settled": [["Si", 0.01, 0.06, -2.25], ["Si", -0.1, -2.11, 0.91], ["Si", 1.84, 1.12, 0.84], ["Si", -1.88, 1.04, 0.89], ["C", 1.49, -2.62, 0.08], ["C", -1.57, 2.68, 0.08], ["C", -0.03, -1.8, -2.53], ["C", 3.12, 0.04, 0.07], ["C", -1.61, 0.95, -2.53], ["C", -1.62, -2.71, 0.08], ["C", 1.6, 0.97, -2.56], ["C", -3.18, 0.02, 0.08], ["C", 1.56, 2.77, 0.07], ["C", 1.56, 0.95, 2.66], ["C", -0.03, -1.8, 2.71], ["C", -1.61, 0.94, 2.69]], "0, not settled": [["Si", 0.0, 0.0, -2.24], ["Si", -1.83, 1.06, 0.85], ["Si", 0.0, -2.12, 0.85], ["Si", 1.84, 1.06, 0.84], ["C", 1.58, 2.72, 0.06], ["C", -3.15, 0.0, 0.06], ["C", 3.15, 0.0, 0.06], ["C", -1.58, 2.72, 0.06], ["C", -1.57, -2.73, 0.06], ["C", 1.57, -2.73, 0.06], ["C", -1.6, 0.92, -2.56], ["C", 0.0, -1.85, -2.56], ["C", 1.6, 0.92, -2.56], ["C", 1.59, 0.91, 2.67], ["C", 0.0, -1.84, 2.67], ["C", -1.59, 0.91, 2.67]], "-1": [["Si", 1.81, 1.06, 0.78], ["Si", -0.04, -0.02, -2.24], ["Si", -0.09, -2.11, 0.78], ["Si", -1.87, 0.99, 0.78], ["C", 1.51, -2.74, 0.02], ["C", 3.14, -0.02, 0.01], ["C", -1.62, 2.69, 0.02], ["C", 1.55, 2.75, 0.01], ["C", 1.56, 0.91, -2.61], ["C", 1.55, 0.91, 2.64], ["C", -0.05, -1.86, -2.6], ["C", -1.64, 0.9, -2.6], ["C", -0.05, -1.85, 2.62], ["C", -1.63, 0.89, 2.62], ["C", -3.23, -0.02, 0.01], ["C", -1.64, -2.78, 0.01]]}}}, "notes": {"on all the methods": ["Charges from +4 to −2 were calculated, in a supercell of 96 atoms whose images lie 10.1 Å apart. There, at one mean-value k-point, away from Γ, VASP relaxed 95 defect structures with PBEsol, and then, with r²SCAN, the best at each charge that the defect held. A relaxation stops, often at its first step in the second functional, once it is predicted to gain under 4 meV more in the first or 8 meV in the second (16 after its first step), and that gain is counted. One that runs out of steps may have up to 50 meV left. The size correction (after Kumagai and Oba) uses a static permittivity of 9.8 to 10.4 by axis. Of the structures in PBEsol, 28 began from random distortions on the reported site, at charges of +4, +3, +2, +1, 0, −1 and −2. Where PBEsol left other forms near the best there, the lowest few were relaxed in r²SCAN too. That stage found no clearly lower state that is counted. Each of two sites of C had its own search through the charges. The numbers here are for the site C2, on which the defect costs least in r²SCAN, to within 0.05 eV, at a charge of 0.", "The levels on the other site are only for information, and are from r²SCAN's energies in the first supercell, counted from HSE06's valence-band top. On C1 it costs 0.17 eV less in mid-gap, and has (+4/+3) at 0.74 eV; (+3/+2) at 1.35 eV; (+2/+1) at 1.74 eV; (+1/0) at 2.21 eV; (0/−1) at 2.73 eV.", "No charge more positive than +4 was calculated, though it may reach one, so a level may be missing, and the formation energy too high.", "Only the nearest neighbours are listed, so longer bonds may be left out.", "An element's sites are numbered in the order in which the structure lists them.", "Every value leaves out spin–orbit coupling, which in r²SCAN hardly changes the host's gap.", "The host was relaxed with its symmetry kept. On a coarser k-mesh that both codes took, VASP's gap with the supercell's PAW files differs from our DFT code's in HSE06 by +0.004 eV (+0.1%), and in DD-RSH-CAM by +0.027 eV (+0.8%).", "DD-RSH-CAM's share of exact exchange comes from the electronic permittivity in r²SCAN, and wasn't made self-consistent. Fitted to the screening in the random-phase approximation on r²SCAN's bands, its inverse range is 1.45 Å⁻¹.", "The search can still miss a lower structure. In 91 settled defects of a random sample, twelve further random starting structures at each charge that they held lowered the least energy at some Fermi level by over 0.1 eV in 11, in r²SCAN's first supercell. The median of those falls was 0.4 eV (17% of the gap), and the largest 1.9 eV. Counting unstable charges too, 27 of 424 states fell by over 0.1 eV. This record's values include no such further random structures.", "To scale any error here, 0.1 eV is 3.2% of this crystal's gap in HSE06. The tests and other runs of ours that the methods' notes cite mostly used earlier builds of the programs."], "on r²SCAN": ["Aligned by the mean electrostatic potential, HSE06's valence-band top lies 0.48 eV below r²SCAN's, and its conduction-band bottom 0.05 eV above r²SCAN's, whose gap is 2.61 eV with the supercell's settings. Unless it is said below, a deep level stays put while those edges move, so its depth changes by that edge's shift.", "With r²SCAN, VASP also relaxed the states that are stable or nearly so in a larger supercell, of 184 atoms whose images lie 13.0 Å apart, and corrected them likewise. That changed their energies by −0.22 eV at +4, −0.17 eV at +3, −0.03 eV at +2, +0.02 eV at +1, −0.05 eV at 0, +0.02 eV at −1 and −0.10 eV at −2. The results include those changes, while the structures and the relaxation that follows a capture are the first cell's. Any other charge takes the change of the nearest one that was repeated. Counting from the valence-band top, the first cell alone gave (+4/+3) at 0.49 eV; (+3/+2) at 0.96 eV; (+2/+1) at 1.49 eV; (+1/0) at 2.04 eV; (0/−1) at 2.68 eV. A still larger cell might move (+3/+2) by up to as much again, either way.", "At a charge of −1, with one unpaired electron and 61% of the atoms' spin on one Cd and two Si, it has 4 Si at 2.25 Å, where C had 4 Si at 1.89 Å. At a charge of 0, with two unpaired electrons and 61% of the atoms' spin on one Cd and three Si, it has 4 Si at 2.24 to 2.28 Å, where C had 4 Si at 1.89 Å. At a charge of +1, with one unpaired electron and 54% of the atoms' spin on one Si and one Cd, it has 4 Si at 2.25 to 2.33 Å, where C had 4 Si at 1.89 Å. At a charge of +2, with two unpaired electrons and 53% of the atoms' spin on one Cd and two Si, it has 4 Si at 2.31 to 2.36 Å, where C had 4 Si at 1.89 Å. At a charge of +3, with one unpaired electron and 50% of the atoms' spin on one Si and one Cd, it has 4 Si at 2.32 to 2.40 Å, where C had 4 Si at 1.89 Å.", "At a charge of +2 the defect can capture an electron from the conduction-band bottom, which frees 1.59 eV. The atoms then move, by 1.0 amu^½ Å in mass-weighted distance, and give 0.22 eV to phonons, so the emission peaks at 1.37 eV. Of that relaxation, 0.09 eV is the correction for the cell's size, mostly for the ions' polarisation beyond it. The motion and its forces are only those within the cell. By the forces that set off that motion, the phonons' mean energy is 78 meV, and so the Huang–Rhys factor is 2.7. That makes the band 0.31 eV wide at half its height in the cold, and 0.32 eV at 300 K. The two states' parabolas cross 2.2 eV up, which is the classical barrier to capture without light. Any error in HSE06's gap passes into these energies. Stiff modes rule the phonons' mean energy, so the Huang–Rhys factor is a lower bound. In our tests of an earlier version of this method in GaN, emission peaks were 0.15 to 0.9 eV too low, or 4 to 26% of its gap.", "The spin isn't settled, since in the first supercell, with no unpaired electrons the charge of +2 lies only about 0.06 eV higher than with two; and with three unpaired electrons the charge of +1 lies only about 0.01 eV higher than with one; and with no unpaired electrons the charge of 0 lies only about 0.07 eV higher than with two.", "The supercell's shape and volume were held, and the strain around this Cd reaches its images, so the formation energies may be too high or too low.", "The size correction reaches 3.1 eV in the first supercell, so the energy at a charge of +4 and +3 is less sure. Its structure at a charge of +4 isn't described here, and may differ by bonds that are broken or made. HSE06 often makes so wide a gap too narrow, by a few tenths of an eV or, in the widest, by over 2 eV, so levels may lie further from one edge or both than is given, and one just inside the true gap may be missed. The edges' error also passes into the formation energies of charged states, and of those with a shallow or localised carrier.", "The chemical potentials rest on energies at 0 K in r²SCAN, by our DFT code, of the elements, the host and any competing phases, each relaxed within its symmetry and searched for lower magnetic states in small cells. Those phases were picked from lists of known and predicted crystals by earlier calculations and learned potentials' estimates, so one may have been missed. Unmeasured cells that seem to be only the host with a little of the guest weren't counted."], "on HSE06": ["Our DFT code then relaxed the perfect cell and ten of the defect's structures in HSE06, on the same lattice. The perfect cell's atoms hardly moved. The valence-band top and the gap of 3.14 eV are HSE06's by our DFT code for the crystal's own cell, whose atoms were relaxed likewise, but on a k-mesh and with its symmetry kept. That hardly changed the gap.", "At each structure's end our DFT code searched for a lower electronic state, with the net spin free. The atoms were held in that search, so it can miss a state that is lower only once they have moved. For the states that count it found none more than 0.03 eV lower.", "With r²SCAN, VASP also relaxed the states that are stable or nearly so in a larger supercell, of 184 atoms whose images lie 13.0 Å apart, and corrected them likewise. That changed their energies by −0.22 eV at +4, −0.17 eV at +3, −0.03 eV at +2, +0.02 eV at +1, −0.05 eV at 0, +0.02 eV at −1 and −0.10 eV at −2. HSE06 wasn't run in that cell, and its energies at those charges are given the same changes. A still larger cell might move a level by up to as much again, either way. Any other charge takes the change of the nearest one that was repeated.", "As the Fermi level rises through the gap, the defect's charge goes from +4 to +3, then +2, then +1, then 0, then −1, then −2. (+4/+3) lies 0.48 eV above the valence-band top and 2.66 eV below the conduction-band bottom. (+3/+2) lies 1.01 eV above the valence-band top and 2.13 eV below the conduction-band bottom. (+2/+1) lies 1.42 eV above the valence-band top and 1.72 eV below the conduction-band bottom. (+1/0) lies 1.85 eV above the valence-band top and 1.29 eV below the conduction-band bottom. (0/−1) lies 2.60 eV above the valence-band top and 0.54 eV below the conduction-band bottom. (−1/−2) lies 3.02 eV above the valence-band top and 0.12 eV below the conduction-band bottom.", "Counting from the valence-band top, the study from r²SCAN's energies, in the same gap, has (+4/+3) at 0.54 eV; (+3/+2) at 1.09 eV; (+2/+1) at 1.55 eV; (+1/0) at 1.97 eV; (0/−1) at 2.75 eV.", "At a charge of −2, it has 4 Si at 2.24 Å, where C had 4 Si at 1.89 Å. At a charge of −1, with one unpaired electron and 53% of the atoms' spin on one Cd and two Si, it has 4 Si at 2.26 Å, where C had 4 Si at 1.89 Å. At a charge of 0, with two unpaired electrons and 54% of the atoms' spin on one Cd and three Si, it has 4 Si at 2.26 to 2.30 Å, where C had 4 Si at 1.89 Å. At a charge of +1, with one unpaired electron and 44% of the atoms' spin on one Si and one Cd, it has 4 Si at 2.26 to 2.34 Å, where C had 4 Si at 1.89 Å. At a charge of +2, with two unpaired electrons and 43% of the atoms' spin on one Cd and two Si, it has 4 Si at 2.32 to 2.39 Å, where C had 4 Si at 1.89 Å.", "The defect's own relaxation in HSE06 gained 0.02 eV at +4, 0.02 eV at +3, 0.01 eV at +2, 0.01 eV at +1, 0.01 eV at 0, 0.01 eV at −1 and 0.01 eV at −2.", "At a charge of +2 the defect can capture an electron from the conduction-band bottom, which frees 1.72 eV. The atoms then move, by 1.1 amu^½ Å in mass-weighted distance, and give 0.25 eV to phonons, so the emission peaks at 1.47 eV. Of that relaxation, 0.09 eV is the correction for the cell's size, mostly for the ions' polarisation beyond it. The motion and its forces are only those within the cell. By the forces that set off that motion, the phonons' mean energy is 76 meV, and so the Huang–Rhys factor is 3.3. That makes the band 0.32 eV wide at half its height in the cold, and 0.34 eV at 300 K. The two states' parabolas cross 2.2 eV up, which is the classical barrier to capture without light. Any error in HSE06's gap passes into these energies. Stiff modes rule the phonons' mean energy, so the Huang–Rhys factor is a lower bound. This hybrid's light, as it's calculated here, wasn't checked against measurement.", "That near the conduction-band bottom, and at so high a charge, (−1/−2) may not lie in the gap at all, given the error of the correction for the cell's size.", "HSE06 often makes so wide a gap too narrow, by a few tenths of an eV or, in the widest, by over 2 eV, so levels may lie further from one edge or both than is given, and one just inside the true gap may be missed."], "on DD-RSH-CAM": ["Our DFT code then relaxed the perfect cell and ten of the defect's structures in DD-RSH-CAM, on the same lattice. The perfect cell's atoms hardly moved. The valence-band top and the gap of 3.34 eV are DD-RSH-CAM's by our DFT code for the crystal's own cell, whose atoms were relaxed likewise, but on a k-mesh and with its symmetry kept. That hardly changed the gap. DD-RSH-CAM's share of exact exchange falls from 100% at short range to 15% at long range, which is the inverse of the crystal's electronic permittivity, and is half way between at 0.3 Å.", "At each structure's end our DFT code searched for a lower electronic state, with the net spin free. The atoms were held in that search, so it can miss a state that is lower only once they have moved. For the states that count it found none more than 0.03 eV lower.", "With r²SCAN, VASP also relaxed the states that are stable or nearly so in a larger supercell, of 184 atoms whose images lie 13.0 Å apart, and corrected them likewise. That changed their energies by −0.22 eV at +4, −0.17 eV at +3, −0.03 eV at +2, +0.02 eV at +1, −0.05 eV at 0, +0.02 eV at −1 and −0.10 eV at −2. DD-RSH-CAM wasn't run in that cell, and its energies at those charges are given the same changes. A still larger cell might move a level by up to as much again, either way. Any other charge takes the change of the nearest one that was repeated.", "As the Fermi level rises through the gap, the defect's charge goes from +4 to +3, then +2, then +1, then 0, then −1, then −2. (+4/+3) lies 0.65 eV above the valence-band top and 2.69 eV below the conduction-band bottom. (+3/+2) lies 1.19 eV above the valence-band top and 2.14 eV below the conduction-band bottom. (+2/+1) lies 1.59 eV above the valence-band top and 1.75 eV below the conduction-band bottom. (+1/0) lies 2.02 eV above the valence-band top and 1.32 eV below the conduction-band bottom. (0/−1) lies 2.76 eV above the valence-band top and 0.58 eV below the conduction-band bottom. (−1/−2) lies 3.17 eV above the valence-band top and 0.17 eV below the conduction-band bottom.", "Counting from the valence-band top, the study from r²SCAN's energies, in HSE06's gap of 3.1 eV, has (+4/+3) at 0.54 eV; (+3/+2) at 1.09 eV; (+2/+1) at 1.55 eV; (+1/0) at 1.97 eV; (0/−1) at 2.75 eV. That puts (+4/+3) 2.60 eV, (+3/+2) 2.04 eV, (+2/+1) 1.59 eV, (+1/0) 1.17 eV and (0/−1) 0.39 eV below HSE06's conduction-band bottom.", "At a charge of −2, it has 4 Si at 2.25 Å, where C had 4 Si at 1.89 Å. At a charge of −1, with one unpaired electron and 53% of the atoms' spin on one Cd and two Si, it has 4 Si at 2.27 Å, where C had 4 Si at 1.89 Å. At a charge of 0, with two unpaired electrons and 53% of the atoms' spin on one Cd and three Si, it has 4 Si at 2.27 to 2.31 Å, where C had 4 Si at 1.89 Å. At a charge of +1, with one unpaired electron and 43% of the atoms' spin on one Si and one Cd, it has 4 Si at 2.27 to 2.36 Å, where C had 4 Si at 1.89 Å. At a charge of +2, with two unpaired electrons and 42% of the atoms' spin on one Cd and two Si, it has 4 Si at 2.33 to 2.39 Å, where C had 4 Si at 1.89 Å.", "The defect's own relaxation in DD-RSH-CAM gained 0.02 eV at +4, 0.03 eV at +3, 0.03 eV at +2, 0.03 eV at +1, 0.02 eV at 0, 0.02 eV at −1 and 0.02 eV at −2.", "At a charge of +2 the defect can capture an electron from the conduction-band bottom, which frees 1.75 eV. The atoms then move, by 1.0 amu^½ Å in mass-weighted distance, and give 0.23 eV to phonons, so the emission peaks at 1.51 eV. Of that relaxation, 0.09 eV is the correction for the cell's size, mostly for the ions' polarisation beyond it. The motion and its forces are only those within the cell. By the forces that set off that motion, the phonons' mean energy is 76 meV, and so the Huang–Rhys factor is 3.1. That makes the band 0.31 eV wide at half its height in the cold, and 0.33 eV at 300 K. The two states' parabolas cross 2.4 eV up, which is the classical barrier to capture without light. Any error in DD-RSH-CAM's gap passes into these energies. Stiff modes rule the phonons' mean energy, so the Huang–Rhys factor is a lower bound. This hybrid's light, as it's calculated here, wasn't checked against measurement.", "That near the conduction-band bottom, and at so high a charge, (−1/−2) may not lie in the gap at all, given the error of the correction for the cell's size."]}, "run_times": ["HSE06 single point, with a search for lower states, in our DFT code (96 atoms): 147 s on 8 vCPUs (AMD EPYC).", "HSE06 relaxation, with a search for lower states, in our DFT code, 2 runs (96 atoms): 65 to 495 s each on 8 vCPUs (AMD EPYC, Intel Xeon).", "HSE06 band edges of the host in our DFT code, 2 runs (8 atoms): 6 to 9 s each on 16 vCPUs (AMD EPYC).", "HSE06 relaxation of the host's own cell in our DFT code (8 atoms): 11 s on 8 vCPUs (AMD EPYC).", "HSE06 relaxation, with a search for lower states, in our DFT code, 9 runs (96 atoms): 17 to 29 s each on one H200.", "DD-RSH-CAM single point, with a search for lower states, in our DFT code (96 atoms): 237 s on 8 vCPUs (AMD EPYC).", "DD-RSH-CAM relaxation, with a search for lower states, in our DFT code, 5 runs (96 atoms): 75 to 3,244 s each on 8 vCPUs (AMD EPYC, Intel Xeon).", "DD-RSH-CAM band edges of the host in our DFT code, 2 runs (8 atoms): 7 to 9 s each on 16 vCPUs (AMD EPYC).", "DD-RSH-CAM relaxation of the host's own cell in our DFT code (8 atoms): 19 s on 8 vCPUs (AMD EPYC).", "DD-RSH-CAM relaxation, with a search for lower states, in our DFT code, 6 runs (96 atoms): 24 to 46 s each on one H200.", "HSE06 single point, with a search for lower states, in our DFT code (96 atoms): 13 s on one H200.", "DD-RSH-CAM single point, with a search for lower states, in our DFT code (96 atoms): 27 s on one H200.", "HSE06 single point of a reference in our DFT code, 2 runs (2 to 4 atoms): 16 to 35 s each on 8 vCPUs (AMD EPYC).", "r²SCAN single point, with a search for lower states, in our DFT code, 7 runs (96 atoms): 39 to 216 s each on 8 vCPUs (AMD EPYC, Intel Xeon).", "r²SCAN single point of a reference in our DFT code, 2 runs (2 to 4 atoms): 4 to 5 s each on 8 vCPUs (AMD EPYC).", "G₀W₀ of the host in our DFT code (8 atoms): 7 s on 16 vCPUs (AMD EPYC).", "G₀W₀ of a doped supercell in our DFT code (96 atoms): 33 s on 16 vCPUs (AMD EPYC)."]}